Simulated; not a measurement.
{"formula": "CsSO2F", "space_group": "Pnma", "property": "elastic stiffness", "method": {"name": "r²SCAN, from the stresses under strains of about 1% with the atoms relaxed, at 0 K", "program": "dft", "known_error": "In our tests of r²SCAN on semiconductors and insulators without moments, the bulk modulus was typically 6% from the measured one (167 crystals), and the shear modulus 4%, mostly too high (57)."}, "notes": ["The constants are the independent ones, in Voigt's notation, with x along a and y in the plane of a and b.", "The first three moduli are a polycrystal's, as Hill's means of Reuss's and Voigt's bounds, and they give the sound speeds and the Debye temperature. The hydrostatic bulk modulus is a single crystal's, in the limit of zero pressure. The minimum conductivity is Cahill's estimate of what vibrations alone would carry in the same solid fully disordered, at high temperature, and isn't the crystal's.", "An elastically stable crystal can still have unstable vibrations.", "The remaining notes are on the crystal's structure and ground state.", "The gap in r²SCAN is typically 20 to 30% too narrow, by our tests."], "structure": {"cell": {"a": 7.868, "b": 6.734, "c": 7.96}, "sites": [["Cs", "4c", 0.1414, 0.25, 0.1112], ["S", "4c", 0.0648, 0.25, 0.6323], ["O", "8d", 0.0965, 0.0695, 0.7315], ["F", "4c", 0.2496, 0.25, 0.5076]], "relaxed_in": "r²SCAN", "starting_structure": "a calculated one from the Materials Project"}, "values": {"bulk_modulus_GPa": 16.1, "shear_modulus_GPa": 6.2, "young_modulus_GPa": 16.4, "poisson_ratio": 0.33, "elastically_stable": true, "elastic_constants_GPa": {"C11": 19.1, "C12": 13.5, "C13": 11.1, "C22": 28.3, "C23": 12.4, "C33": 26.1, "C44": 8.5, "C55": 7.0, "C66": 4.4}, "density_g_per_cm3": 3.4, "hydrostatic_bulk_modulus_GPa": 15.8, "bulk_modulus_bounds_GPa": [15.8, 16.4], "shear_modulus_bounds_GPa": [5.9, 6.4], "universal_anisotropy_index": 0.44, "bulk_over_shear_modulus": 2.6, "young_moduli_along_x_y_z_GPa": [11.4, 17.7, 18.5], "linear_compressibilities_along_x_y_z_per_TPa": [33.6, 11.1, 18.7], "longitudinal_sound_speed_km_per_s": 2.67, "transverse_sound_speed_km_per_s": 1.35, "mean_sound_speed_km_per_s": 1.51, "debye_temperature_K": 163, "minimum_lattice_thermal_conductivity_W_per_m_K": 0.39}, "ground_state": {"method": "r²SCAN", "program": "dft", "energy_above_hull_meV_per_atom": 53, "magnetic_order": "none"}, "run_times": {"this_property": ["r²SCAN relaxation in a fixed cell for the elastic constants, 7 runs (20 atoms, 48 k-points): from 38 s to 1.9 min (both of those: 7 steps) on 4 vCPUs (Intel Xeon), summing to 9.1 min."]}}